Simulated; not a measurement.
{"material": "amorphous Ge₂₃Te₄₄Se₃₃", "nominal_atomic_percent": {"Ge": 23.0, "Se": 33.0, "Te": 44.0}, "how_its_cells_were_made": "A learned potential (a NEP) cooled 6 melts of about 100 atoms (starting temperature 1200 K) at 0.7 K/ps, under 0.3 GPa, and another, PET-MAD, annealed them. VASP, in r²SCAN+rVV10 without spin, then relaxed each glass's atoms and volume at 0 K. The melts were cooled under a load, which was chosen to bring six trial glasses near their measured densities. So fast a quench leaves more disorder than a real glass has, and the composition may really crystallise or unmix.", "cell": "Number 5 of 6. One cell's values scatter about the glass's.", "atoms_in_the_cell": {"Ge": 23, "Se": 33, "Te": 44}, "structure": {"method": "A learned potential's quench, last relaxed in r²SCAN+rVV10 by our DFT code.", "cubic_cell_side_angstrom": 14.861, "positions_angstrom": {"Ge": [[4.53, 13.08, 11.33], [3.83, 5.36, 6.98], [8.15, 1.77, 12.18], [5.73, 0.42, 14.46], [6.91, 7.31, 13.53], [6.28, 3.65, 1.48], [9.56, 1.14, 7.6], [8.66, 4.95, 12.2], [11.39, 8.91, 12.14], [5.47, 7.53, 1.96], [1.96, 5.29, 11.95], [6.05, 4.45, 3.78], [14.41, 7.17, 11.45], [6.76, 11.43, 9.71], [1.02, 13.52, 10.66], [6.87, 3.53, 7.19], [8.2, 12.33, 2.79], [9.61, 13.78, 10.37], [9.44, 9.55, 0.55], [8.94, 14.49, 4.94], [0.35, 7.74, 6.61], [12.66, 12.31, 12.6], [1.03, 14.57, 7.73]], "Se": [[0.41, 12.43, 8.6], [8.85, 3.24, 8.5], [2.25, 0.48, 9.68], [6.51, 10.76, 3.39], [6.32, 9.19, 9.0], [10.58, 1.3, 5.43], [10.34, 13.22, 12.53], [4.07, 6.28, 11.35], [7.46, 14.58, 3.07], [0.82, 6.77, 13.46], [7.02, 6.65, 3.6], [4.8, 1.8, 1.31], [8.89, 11.98, 0.58], [7.62, 0.19, 10.49], [0.43, 5.42, 10.12], [2.45, 12.11, 11.99], [2.32, 13.99, 5.81], [9.82, 12.31, 4.54], [6.85, 8.99, 0.57], [6.12, 5.76, 7.53], [10.14, 3.05, 12.07], [13.33, 7.29, 7.92], [12.12, 6.72, 11.59], [7.64, 3.18, 4.97], [11.18, 0.14, 9.04], [3.14, 3.58, 8.39], [7.66, 14.69, 6.96], [5.29, 13.08, 0.3], [6.34, 11.69, 12.06], [0.44, 10.02, 5.88], [9.02, 11.88, 9.03], [8.97, 6.15, 14.21], [8.1, 0.61, 14.29]], "Te": [[8.83, 3.07, 1.36], [9.67, 6.23, 6.27], [0.15, 1.47, 1.27], [13.54, 13.3, 4.87], [4.44, 0.72, 12.21], [12.27, 9.59, 14.5], [9.77, 9.06, 3.18], [0.3, 4.09, 0.24], [4.87, 12.96, 8.77], [0.13, 9.64, 10.8], [12.5, 1.46, 0.16], [12.4, 5.75, 5.7], [2.02, 3.02, 13.17], [12.39, 10.53, 10.26], [14.09, 12.86, 2.2], [14.18, 1.6, 7.29], [11.81, 13.69, 0.89], [4.9, 12.39, 4.56], [1.21, 9.96, 0.36], [7.32, 9.52, 6.67], [5.02, 5.59, 0.2], [8.81, 8.9, 11.67], [2.73, 11.42, 2.32], [14.51, 1.71, 4.46], [2.71, 7.61, 7.79], [13.92, 14.59, 11.86], [12.28, 4.54, 2.95], [4.89, 1.88, 7.59], [0.79, 7.73, 2.46], [9.62, 5.5, 2.65], [0.45, 5.87, 4.73], [6.38, 3.63, 12.01], [12.8, 10.74, 5.73], [3.7, 9.42, 14.09], [3.95, 10.2, 6.01], [12.65, 6.85, 1.12], [2.39, 1.47, 4.79], [9.94, 8.79, 7.28], [12.52, 8.84, 3.19], [8.87, 6.61, 10.15], [3.41, 8.75, 11.42], [2.84, 13.77, 0.83], [3.36, 8.53, 3.67], [3.56, 4.72, 4.43]]}}, "density": {"method": "The volume that VASP's r²SCAN+rVV10 gave after the learned potential's quench.", "known_error": "It was about 4% under the measured density in 32 chalcogenide glasses and films.", "g_per_cm3": 5.0}, "thermal_conductivity": {"method": "Calculated by the harmonic theory of Allen and Feldman, in r²SCAN+rVV10 without spin, by our plane-wave PAW DFT code. That relaxed the cell's atoms again at its volume, to 0.003 eV/Å, and found its force constants by perturbation theory, at 300 eV and Γ. They were interpolated to 4×4×4 wavevectors. The long-ranged forces of the Born charges are left out in this cell, where the filled and empty levels at that k-point, which may be a defect's, lie within 0.5 eV, and the levels there are smeared by 0.05 eV. A mode's diffusivity sums its couplings to the others by the heat flux, and we gave that sum's delta function a Gaussian's standard deviation of 0.32 meV, which is four spacings of the lower half of the modes. The modes have Bose–Einstein statistics, and the structure is frozen at every temperature. Anharmonicity, the long free paths of sound waves, any electrons' heat and a film's interfaces are left out.", "known_error": "It usually reads low, and it failed its check on changes. For about 35 chalcogenide glasses and films at room temperature, it gave a median of about 0.75 of the measured value, and 0.6 to 1.15 for eight in ten. Most bulk selenides read about 0.7, as did Ge₂Sb₂Te₅, the best-measured film, while one laboratory's films and two Te-rich glasses mostly read high. It followed the changes among bulk Ge–Ga–Se glasses, but among like tellurides it did worse than assuming none. Other temperatures are unchecked, and many such glasses soften or crystallise below 600 K.", "at_300_k_w_per_m_k": 0.119, "along_x_y_and_z_at_300_k_w_per_m_k": [0.12, 0.117, 0.12], "by_temperature_w_per_m_k": {"100 K": 0.111, "150 K": 0.116, "200 K": 0.118, "250 K": 0.119, "300 K": 0.119, "400 K": 0.12, "500 K": 0.12, "600 K": 0.12}}, "run_times": ["r²SCAN+rVV10 relaxation, perturbation theory and Allen–Feldman sums in our DFT code (100 atoms): 2,889 s on 16 vCPUs (AMD EPYC)."]}